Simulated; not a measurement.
{"series": "Ions by the loss of Cl from MoHₙCl, in the gas", "what_changes": "the number of H ligands, n", "about": "These values are gathered from the members' own records, and the series may have further members that aren't given here. A pair of members is compared in the methods that have both. The methods disagree on it if two put it in opposite orders, each by more than any stated margin, and it's otherwise too close to tell if one is within that margin. Signs are counted likewise. A percentage is null where the mean size is within the margin. Agreement between methods doesn't show that they're right.", "quantities": [{"quantity": "the threshold at 0 K of dissociative attachment, with the electron on what is lost, in eV", "methods_and_checks": ["A threshold is the least energy that an electron has to bring for the parts at rest, with no barrier or resonance calculated, and a negative one means that the step gives out energy. Single points in PySCF, in a triple-zeta basis with diffuse functions (quadruple zeta for CCSD(T)), on ωB97X-D3(BJ) structures, with a shared spin–orbit shift and, unless the value is vertical, zero-point energy. A member may never have been made. Each ion has the lowest form that any start reached. Other isomers weren't searched for, and may lie lower. Thresholds of attachment aren't checked against measurements."], "members": [{"member": "e⁻ + MoCl → Mo + Cl⁻", "ωB97M-V": 0.26, "PBE0-D3(BJ)": 0.23, "r²SCAN-D4": 0.2, "B2GP-PLYP-D3(BJ)": 0.33, "CCSD(T)": 0.2}, {"member": "e⁻ + MoHCl → MoH + Cl⁻", "ωB97M-V": 0.37, "PBE0-D3(BJ)": 0.33, "r²SCAN-D4": 0.34, "B2GP-PLYP-D3(BJ)": 0.41, "CCSD(T)": 0.33}, {"member": "e⁻ + MoH2Cl → MoH2 + Cl⁻", "ωB97M-V": 0.39, "PBE0-D3(BJ)": 0.39, "r²SCAN-D4": 0.44, "B2GP-PLYP-D3(BJ)": 0.47, "CCSD(T)": 0.39}], "agreement": {"margin": 0.05, "all methods": {"on_each_member's_sign": {"agree": 3, "disagree": 0}, "on_each_pair's_order": {"agree": 2, "disagree": 0, "too_close_to_tell": 1}}, "PBE0-D3(BJ) against ωB97M-V": {"on_each_member's_sign": {"agree": 3, "disagree": 0}, "on_each_pair's_order": {"agree": 2, "disagree": 0, "too_close_to_tell": 1}, "mean_difference": -0.0233, "mean_absolute_difference_as_percent_of_the_mean_size": 6.9, "mean_absolute_difference_in_changes_between_members_as_percent_of_their_mean_size": 30.8}, "r²SCAN-D4 against ωB97M-V": {"on_each_member's_sign": {"agree": 3, "disagree": 0}, "on_each_pair's_order": {"agree": 2, "disagree": 0, "too_close_to_tell": 1}, "mean_difference": -0.0133, "mean_absolute_difference_as_percent_of_the_mean_size": 13.7, "mean_absolute_difference_in_changes_between_members_as_percent_of_their_mean_size": 84.6}, "B2GP-PLYP-D3(BJ) against ωB97M-V": {"on_each_member's_sign": {"agree": 3, "disagree": 0}, "on_each_pair's_order": {"agree": 2, "disagree": 0, "too_close_to_tell": 1}, "mean_difference": 0.0633, "mean_absolute_difference_as_percent_of_the_mean_size": 18.6, "mean_absolute_difference_in_changes_between_members_as_percent_of_their_mean_size": 30.8}, "CCSD(T) against ωB97M-V": {"on_each_member's_sign": {"agree": 3, "disagree": 0}, "on_each_pair's_order": {"agree": 2, "disagree": 0, "too_close_to_tell": 1}, "mean_difference": -0.0333, "mean_absolute_difference_as_percent_of_the_mean_size": 9.8, "mean_absolute_difference_in_changes_between_members_as_percent_of_their_mean_size": 46.2}}}, {"quantity": "the threshold at 0 K of dissociative ionisation, in eV", "methods_and_checks": ["A threshold is the least energy that an electron has to bring for the parts at rest, with no barrier or resonance calculated, and a negative one means that the step gives out energy. Single points in PySCF, in a triple-zeta basis with diffuse functions (quadruple zeta for CCSD(T)), on ωB97X-D3(BJ) structures, with a shared spin–orbit shift and, unless the value is vertical, zero-point energy. A member may never have been made. Each ion has the lowest form that any start reached. Other isomers weren't searched for, and may lie lower. The check that follows covers only the members that are marked as within it. On 16 measured thresholds of dissociative ionisation (of halomethanes, three hydrides and three carbonyls), ωB97M-V is off by a mean of 0.25 eV (2.1%), which passes the limit of 3% that was set beforehand, as do its trends."], "members": [{"member": "e⁻ + MoCl → Mo⁺ + Cl + 2 e⁻", "ωB97M-V": 10.76, "PBE0-D3(BJ)": 10.94, "r²SCAN-D4": 11.25, "B2GP-PLYP-D3(BJ)": 10.81, "CCSD(T)": 10.81}, {"member": "e⁻ + MoHCl → MoH⁺ + Cl + 2 e⁻", "ωB97M-V": 11.44, "PBE0-D3(BJ)": 11.56, "r²SCAN-D4": 11.82, "B2GP-PLYP-D3(BJ)": 11.48, "CCSD(T)": 11.5}, {"member": "e⁻ + MoH2Cl → MoH2⁺ (rearranged) + Cl + 2 e⁻", "note": "MoH2⁺ has 1 new H–H contact at a bonding distance (0.77 Å). So this value isn't comparable with an intact ion's.", "ωB97M-V": 10.97, "PBE0-D3(BJ)": 11.03, "r²SCAN-D4": 11.34, "B2GP-PLYP-D3(BJ)": 10.94, "CCSD(T)": 10.93}], "agreement": {"margin": 0.05, "all methods": {"on_each_member's_sign": {"agree": 3, "disagree": 0}, "on_each_pair's_order": {"agree": 3, "disagree": 0}}, "PBE0-D3(BJ) against ωB97M-V": {"on_each_member's_sign": {"agree": 3, "disagree": 0}, "on_each_pair's_order": {"agree": 3, "disagree": 0}, "mean_difference": 0.12, "mean_absolute_difference_as_percent_of_the_mean_size": 1.1, "mean_absolute_difference_in_changes_between_members_as_percent_of_their_mean_size": 17.6}, "r²SCAN-D4 against ωB97M-V": {"on_each_member's_sign": {"agree": 3, "disagree": 0}, "on_each_pair's_order": {"agree": 3, "disagree": 0}, "mean_difference": 0.413, "mean_absolute_difference_as_percent_of_the_mean_size": 3.7, "mean_absolute_difference_in_changes_between_members_as_percent_of_their_mean_size": 17.6}, "B2GP-PLYP-D3(BJ) against ωB97M-V": {"on_each_member's_sign": {"agree": 3, "disagree": 0}, "on_each_pair's_order": {"agree": 3, "disagree": 0}, "mean_difference": 0.02, "mean_absolute_difference_as_percent_of_the_mean_size": 0.4, "mean_absolute_difference_in_changes_between_members_as_percent_of_their_mean_size": 11.8}, "CCSD(T) against ωB97M-V": {"on_each_member's_sign": {"agree": 3, "disagree": 0}, "on_each_pair's_order": {"agree": 3, "disagree": 0}, "mean_difference": 0.0233, "mean_absolute_difference_as_percent_of_the_mean_size": 0.5, "mean_absolute_difference_in_changes_between_members_as_percent_of_their_mean_size": 14.7}}}, {"quantity": "the threshold at 0 K of dissociative attachment, with the electron on what remains, in eV", "methods_and_checks": ["A threshold is the least energy that an electron has to bring for the parts at rest, with no barrier or resonance calculated, and a negative one means that the step gives out energy. Single points in PySCF, in a triple-zeta basis with diffuse functions (quadruple zeta for CCSD(T)), on ωB97X-D3(BJ) structures, with a shared spin–orbit shift and, unless the value is vertical, zero-point energy. A member may never have been made. Each ion has the lowest form that any start reached. Other isomers weren't searched for, and may lie lower. Thresholds of attachment aren't checked against measurements."], "members": [{"member": "e⁻ + MoCl → Mo⁻ + Cl", "ωB97M-V": 3.23, "PBE0-D3(BJ)": 3.4, "r²SCAN-D4": 3.44, "B2GP-PLYP-D3(BJ)": 3.27, "CCSD(T)": 3.02}, {"member": "e⁻ + MoHCl → MoH⁻ + Cl", "note": "The methods disagree on the spin of MoH⁻: the septet is lower in PBE0-D3(BJ) and r²SCAN-D4, by up to 0.05 eV. The relaxed MoH⁻ is taken as the quintet in every method. In the reference determinant of CCSD(T), MoH⁻ is a mixture of spins (⟨S²⟩ is 6.57, against 6.00 for a pure quintet), which makes CCSD(T) and B2GP-PLYP-D3(BJ) less sure.", "ωB97M-V": 3.43, "PBE0-D3(BJ)": 3.5, "r²SCAN-D4": 3.55, "B2GP-PLYP-D3(BJ)": 3.51, "CCSD(T)": 3.28}, {"member": "e⁻ + MoH2Cl → MoH2⁻ + Cl", "ωB97M-V": 2.96, "PBE0-D3(BJ)": 2.92, "r²SCAN-D4": 3.04, "B2GP-PLYP-D3(BJ)": 3.04, "CCSD(T)": 2.84}], "agreement": {"margin": 0.05, "all methods": {"on_each_member's_sign": {"agree": 3, "disagree": 0}, "on_each_pair's_order": {"agree": 3, "disagree": 0}}, "PBE0-D3(BJ) against ωB97M-V": {"on_each_member's_sign": {"agree": 3, "disagree": 0}, "on_each_pair's_order": {"agree": 3, "disagree": 0}, "mean_difference": 0.0667, "mean_absolute_difference_as_percent_of_the_mean_size": 2.9, "mean_absolute_difference_in_changes_between_members_as_percent_of_their_mean_size": 44.7}, "r²SCAN-D4 against ωB97M-V": {"on_each_member's_sign": {"agree": 3, "disagree": 0}, "on_each_pair's_order": {"agree": 3, "disagree": 0}, "mean_difference": 0.137, "mean_absolute_difference_as_percent_of_the_mean_size": 4.3, "mean_absolute_difference_in_changes_between_members_as_percent_of_their_mean_size": 27.7}, "B2GP-PLYP-D3(BJ) against ωB97M-V": {"on_each_member's_sign": {"agree": 3, "disagree": 0}, "on_each_pair's_order": {"agree": 3, "disagree": 0}, "mean_difference": 0.0667, "mean_absolute_difference_as_percent_of_the_mean_size": 2.1, "mean_absolute_difference_in_changes_between_members_as_percent_of_their_mean_size": 8.5}, "CCSD(T) against ωB97M-V": {"on_each_member's_sign": {"agree": 3, "disagree": 0}, "on_each_pair's_order": {"agree": 3, "disagree": 0}, "mean_difference": -0.16, "mean_absolute_difference_as_percent_of_the_mean_size": 5.0, "mean_absolute_difference_in_changes_between_members_as_percent_of_their_mean_size": 19.1}}}]}